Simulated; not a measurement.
{"formula": "Y2CF2", "space_group": "P-3m1", "property": "Seebeck coefficient against doping and temperature", "of": {"carriers": "electrons"}, "method": {"name": "Boltzmann equation at a constant relaxation time, on r²SCAN's bands with spin–orbit coupling", "program": "The DFT code and BoltzTraP2 26.3.1", "known_error": "In our only tests with gaps over 1 eV in r²SCAN, on three oxides and TiCoSb, whose gaps reach 2.2 eV, it fell short of all 14 measured coefficients, typically by a third."}, "notes": ["BoltzTraP2 interpolated the bands from 274 k-points that symmetry leaves distinct, and misses further points near the edges by about 1 meV.", "Each mass is that of one parabolic band with as many electrons and the same conductivity or Seebeck coefficient.", "The values without an axis are for grains of all orientations side by side.", "While one sign of carrier conducts, the coefficient depends on how the relaxation time changes with energy, and not on its length. The second set of values has scattering in proportion to the density of states, which in doped crystals missed measurements by more, nearly always falling short, and sometimes had the wrong sign.", "The highest power factor is sought among the dopings of 10¹⁷ to 10²¹ per cm³ that give the coefficient the carriers' own sign, and leave the Fermi level within 0.5 eV of the gap.", "Doping only moves the Fermi level in the static crystal's bands, which is crude at 10²¹ per cm³. Phonon drag and polarons are left out, and whether the crystal can be so doped or so heated isn't calculated.", "The remaining notes are on the crystal's structure and ground state.", "The gap in r²SCAN is typically 20 to 30% too narrow, by our tests."], "values": {"net_doping_per_cm3": [1e+18, 1e+19, 1e+20, 1e+21], "seebeck_coefficient_microvolt_per_K": {"300 K": [-542, -345, -161, -45], "600 K": [-633, -435, -242, -88], "900 K": [-685, -490, -295, -125]}, "seebeck_coefficient_with_scattering_by_density_of_states_microvolt_per_K": {"300 K": [-490, -295, -121, -23], "600 K": [-581, -384, -194, -49], "900 K": [-632, -435, -241, -77]}, "seebeck_coefficient_by_axis_microvolt_per_K": {"a": {"300 K": [-542, -345, -162, -46], "600 K": [-634, -436, -244, -90], "900 K": [-687, -493, -298, -129]}, "c": {"300 K": [-539, -343, -159, -41], "600 K": [-628, -430, -237, -77], "900 K": [-675, -478, -282, -104]}}, "conductivity_over_relaxation_time_1e18_per_ohm_m_s": {"300 K": [0.048, 0.48, 4.7, 42], "600 K": [0.046, 0.45, 4.5, 41], "900 K": [0.044, 0.43, 4.3, 39]}, "conductivity_over_relaxation_time_by_axis_1e18_per_ohm_m_s": {"a": {"300 K": [0.057, 0.57, 5.6, 50], "600 K": [0.054, 0.54, 5.4, 50], "900 K": [0.053, 0.52, 5.2, 49]}, "c": {"300 K": [0.03, 0.3, 2.9, 24], "600 K": [0.028, 0.28, 2.7, 23], "900 K": [0.026, 0.25, 2.5, 21]}}, "undoped_seebeck_coefficient_microvolt_per_K": {"900 K": -565}, "undoped_seebeck_coefficient_with_scattering_by_density_of_states_microvolt_per_K": {"900 K": -808}, "undoped_seebeck_coefficient_by_axis_microvolt_per_K": {"a": {"900 K": -510}, "c": {"900 K": -838}}, "undoped_conductivity_over_relaxation_time_1e18_per_ohm_m_s": {"900 K": 0.0042}, "undoped_conductivity_over_relaxation_time_by_axis_1e18_per_ohm_m_s": {"a": {"900 K": 0.0052}, "c": {"900 K": 0.0021}}, "undoped_carriers_of_each_sign_per_cm3": {"900 K": 8e+16}, "fermi_level_above_the_conduction_band_bottom_eV": {"300 K": [-0.1, -0.04, 0.04, 0.23], "600 K": [-0.25, -0.13, 0.0, 0.22], "900 K": [-0.43, -0.25, -0.06, 0.2]}, "conductivity_mass_in_electron_masses": {"300 K": [0.59, 0.59, 0.6, 0.67], "600 K": [0.62, 0.62, 0.63, 0.69], "900 K": [0.65, 0.65, 0.66, 0.71]}, "seebeck_mass_in_electron_masses": {"300 K": [1.5, 1.5, 1.5, 1.5], "600 K": [1.5, 1.5, 1.5, 1.5], "900 K": [1.5, 1.5, 1.5, 1.6]}, "highest_power_factor_over_relaxation_time_1e10_W_per_m_K2_s": {"300 K": 12, "600 K": 34, "900 K": 61}, "doping_at_that_power_factor_per_cm3": {"300 K": 2e+20, "600 K": 4e+20, "900 K": 9e+20}, "seebeck_coefficient_at_that_power_factor_microvolt_per_K": {"300 K": -132, "600 K": -135, "900 K": -134}, "gap_of_these_bands_eV": 1.43}, "structure": {"cell": {"a": 3.664, "c": 6.322}, "sites": [["Y", "2d", "1/3", "2/3", 0.2141], ["C", "1a", 0, 0, 0], ["F", "2d", "1/3", "2/3", 0.6127]], "relaxed_in": "r²SCAN", "starting_structure": "a calculated one from the Open Quantum Materials Database"}, "ground_state": {"method": "r²SCAN", "program": "dft", "energy_above_hull_meV_per_atom": 0, "magnetic_order": "none"}, "notes_on_the_results": {"notes": ["The bands have a gap of 1.43 eV, against a gap of 1.43 eV without spin–orbit coupling.", "Within 0.3 eV of their bottom, the conduction bands have minima at M (3 valleys). Valleys with a barrier of under 15 meV between them count as one.", "The undoped values hang on the gap, and the coefficient above all on the assumption that electrons and holes have the same relaxation time. At 900 K they hold only for a perfect crystal, since a real one's defects can outnumber so few carriers. At 300 and 600 K the gap is too wide for the sums to give them."]}, "run_times": {"this_property": ["r²SCAN+SOC single point with band energies, 2 runs (5 atoms, 196 k-points): 11 s (bands at 72 k-points) and 13 s (bands at 52 k-points) on 4 vCPUs.", "r²SCAN+SOC single point with band energies (5 atoms, 196 k-points, bands at 190 k-points): 7 s on 16 vCPUs (AMD EPYC).", "BoltzTraP2, band interpolation and Boltzmann transport (5 atoms, 4 bands, 274 irreducible k-points): 10 s on 4 vCPUs (AMD EPYC).", "BoltzTraP2, band interpolation and search for valleys (5 atoms, 4 bands, 274 irreducible k-points): 7 s on 4 vCPUs (AMD EPYC).", "Together these used 4.6 vCPU-minutes."]}}